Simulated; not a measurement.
{"material": "amorphous Hf₀.₆Be₀.₄O₁.₆ on 4H-SiC", "family": "amorphous insulators on GaN and silicon carbide", "design": {"channel": "4H-SiC", "host": "Hf", "guest": "Be", "share": 0.4, "nitrogen": 0}, "what": "one cell of amorphous Hf₀.₆Be₀.₄O₁.₆", "formula": "Be17Hf26O69", "method": "Quenched from the melt with the learned potential PET-MAD, which also gave the vibrations, and relaxed with its cell in r²SCAN (our DFT code). The gap with vibrations is from one snapshot, so its difference from the gap at rest is noisy. A gap is at Γ. It passes over one filled level for every 20 anions, and up to as many empty ones that are spread over fewer than ten atoms. The optical permittivity is from r²SCAN in VASP.", "check_against_measurements": {"summary": "Barriers for holes were compared with 18 photoemission values from three groups, mostly of simple oxides on GaN. A change of insulator within one group's values was 0.63 eV off, against 1.03 eV for predicting no change, but among the metal oxides alone it was hardly better than predicting no change. Barriers for electrons failed the same check (1.6 eV off, no better than no change), and oxynitrides, the interface's own dipole and the other properties are unchecked.", "properties": {"barrier for holes": {"bar": "missed, with an error in a change of 0.63 eV, where 0.5 was allowed and predicting no change gives 1.03", "least_change_taken_as_resolved": "0.65 eV"}}, "failed": {"barrier for electrons": "an error in a change of 1.63 eV, against a bar of 0.50 and 1.60 for predicting no change"}}, "known_limit": "Against 12 measured cases on GaN and SiC, ten of this method's conduction edges were within about 0.8 eV, as often high as low. MgO's was about 3 eV too low, and that of an oxide of Al and Ti 1.5 eV too high. So a change in the barrier for electrons between insulators was no better than predicting none.", "caveats": ["By our own rule, a cell is partly crystallised if its cations' strongest Bragg peak is over half a perfect crystal's. Glassy ones have 0.15 to 0.4 of it, and some lie between.", "The hybrid's gaps of these glasses can miss those of real films by about 2 eV either way. Silica's is 9.9 eV against a measured 8.9 (Afanas'ev and Stesmans, 2000), and MgO's barriers on GaN are 2.3 eV for holes and 0.1 for electrons, against a measured 1.2 and 2.8 (Supardan and colleagues, 2019)."], "quench_ps": 14.1, "partly_crystallised": false, "density_g_cm3": 7.631, "optical_permittivity_zz": 3.872, "gap_ev": {"r2scan": 4.76, "hse06": 5.893, "dielectric_dependent_pbe0": 6.732, "dielectric_dependent_pbe0_with_vibrations": 6.548}, "cations": {"Be": {"anions_around": 3.471, "median_bond_angstrom": 1.59}, "Hf": {"anions_around": 6.769, "median_bond_angstrom": 2.114}}, "largest_force_left_ev_angstrom": 0.026, "structure_from_learned_potential": {"lattice_angstrom": [[10.887, 0.0, 0.0], [0.0, 10.887, 0.0], [0.0, 0.0, 10.887]], "sites_fractional": [["Be", 0.301, 0.9462, 0.2156], ["O", 0.3831, 0.1284, 0.5678], ["Hf", 0.0334, 0.2717, 0.3098], ["O", 0.9513, 0.5975, 0.5522], ["Hf", 0.7642, 0.3273, 0.5276], ["Be", 0.198, 0.9148, 0.9762], ["Be", 0.5439, 0.416, 0.1991], ["O", 0.8916, 0.8621, 0.0013], ["O", 0.7059, 0.5029, 0.5472], ["O", 0.8221, 0.8922, 0.4227], ["O", 0.7708, 0.7278, 0.5891], ["Hf", 0.3558, 0.6813, 0.8168], ["Hf", 0.9046, 0.4435, 0.0133], ["O", 0.049, 0.5642, 0.0348], ["O", 0.805, 0.9406, 0.1865], ["O", 0.768, 0.3785, 0.1224], ["O", 0.4484, 0.1322, 0.8505], ["Hf", 0.4735, 0.0042, 0.4768], ["O", 0.8106, 0.6194, 0.3184], ["Be", 0.2192, 0.386, 0.5199], ["O", 0.5824, 0.5455, 0.1422], ["O", 0.5534, 0.4137, 0.8964], ["Be", 0.3149, 0.3659, 0.3229], ["Hf", 0.4175, 0.2986, 0.9544], ["O", 0.05, 0.7964, 0.7693], ["O", 0.4611, 0.6525, 0.9646], ["O", 0.2026, 0.9852, 0.6795], ["O", 0.8229, 0.9258, 0.6729], ["O", 0.6738, 0.2057, 0.9371], ["O", 0.962, 0.7717, 0.2296], ["Hf", 0.3025, 0.1471, 0.7272], ["Hf", 0.0351, 0.1577, 0.8921], ["O", 0.2638, 0.7485, 0.6557], ["O", 0.1565, 0.4587, 0.6335], ["O", 0.1878, 0.8601, 0.2658], ["Be", 0.0472, 0.3257, 0.612], ["Be", 0.2257, 0.7973, 0.3916], ["O", 0.1047, 0.3019, 0.4789], ["Hf", 0.9915, 0.7196, 0.9383], ["O", 0.4371, 0.5925, 0.6813], ["O", 0.3087, 0.8504, 0.9132], ["O", 0.8029, 0.1398, 0.5207], ["Hf", 0.745, 0.0953, 0.6965], ["Be", 0.7474, 0.3665, 0.2663], ["O", 0.2216, 0.1929, 0.9286], ["O", 0.269, 0.6289, 0.1484], ["Be", 0.6701, 0.3336, 0.8371], ["Hf", 0.1817, 0.4026, 0.8224], ["Hf", 0.7728, 0.7517, 0.1712], ["Hf", 0.4051, 0.6918, 0.5335], ["O", 0.2773, 0.4171, 0.9923], ["Be", 0.5742, 0.0901, 0.905], ["O", 0.1124, 0.751, 0.4801], ["O", 0.6968, 0.6661, 0.7981], ["Hf", 0.0227, 0.9359, 0.1615], ["Hf", 0.6778, 0.6631, 0.4377], ["Be", 0.4808, 0.4382, 0.3945], ["O", 0.5133, 0.5777, 0.4183], ["Hf", 0.7867, 0.0334, 0.0088], ["O", 0.2097, 0.0079, 0.1028], ["O", 0.9063, 0.3704, 0.6265], ["O", 0.3405, 0.3274, 0.7714], ["O", 0.6682, 0.9848, 0.8507], ["O", 0.9591, 0.0928, 0.0541], ["O", 0.0882, 0.5197, 0.31], ["O", 0.9631, 0.5915, 0.7958], ["O", 0.7226, 0.1474, 0.1622], ["O", 0.6161, 0.3735, 0.3355], ["O", 0.9861, 0.0886, 0.2972], ["O", 0.1953, 0.5907, 0.8247], ["O", 0.8242, 0.6204, 0.0306], ["O", 0.3839, 0.8252, 0.1476], ["O", 0.6099, 0.0766, 0.3641], ["O", 0.6461, 0.7716, 0.0334], ["Hf", 0.9926, 0.6517, 0.3739], ["O", 0.0106, 0.3554, 0.1437], ["Hf", 0.0953, 0.6481, 0.6588], ["Hf", 0.7974, 0.0536, 0.3448], ["Hf", 0.6372, 0.5755, 0.9597], ["O", 0.8518, 0.3196, 0.3538], ["O", 0.5586, 0.0161, 0.0463], ["O", 0.5553, 0.7955, 0.5328], ["Hf", 0.4433, 0.6494, 0.2275], ["O", 0.6809, 0.2749, 0.6937], ["O", 0.2094, 0.3121, 0.2519], ["O", 0.5486, 0.299, 0.1148], ["O", 0.1063, 0.9875, 0.8895], ["O", 0.3203, 0.685, 0.3699], ["O", 0.6134, 0.751, 0.2807], ["O", 0.3275, 0.8807, 0.486], ["Be", 0.2485, 0.8814, 0.602], ["Hf", 0.4851, 0.8506, 0.9859], ["O", 0.5967, 0.0048, 0.6221], ["O", 0.493, 0.8213, 0.7947], ["Hf", 0.8143, 0.5553, 0.6953], ["O", 0.4086, 0.4486, 0.2523], ["Be", 0.23, 0.765, 0.1458], ["O", 0.3472, 0.3875, 0.4577], ["Be", 0.835, 0.8551, 0.555], ["Be", 0.1139, 0.9217, 0.7695], ["Hf", 0.6513, 0.8344, 0.7075], ["Be", 0.2571, 0.1288, 0.0507], ["O", 0.1235, 0.8049, 0.0468], ["O", 0.7731, 0.4433, 0.8621], ["O", 0.3964, 0.0252, 0.2938], ["O", 0.8702, 0.1109, 0.8346], ["Be", 0.6867, 0.2661, 0.0759], ["O", 0.0169, 0.3472, 0.8991], ["O", 0.3738, 0.1793, 0.099], ["Hf", 0.5251, 0.1226, 0.194], ["Hf", 0.1717, 0.4725, 0.1439], ["O", 0.1179, 0.235, 0.718]]}, "structure_after_r2scan": {"lattice_angstrom": [[11.136, 0.117, -0.05], [0.117, 10.888, 0.172], [-0.05, 0.172, 10.59]], "sites_fractional": [["Be", 0.3078, 0.9482, 0.2144], ["O", 0.3796, 0.1111, 0.5752], ["Hf", 0.0414, 0.2683, 0.3067], ["O", 0.9535, 0.6052, 0.5565], ["Hf", 0.7586, 0.3308, 0.5109], ["Be", 0.2037, 0.9311, 0.973], ["Be", 0.5588, 0.4091, 0.2217], ["O", 0.8652, 0.8531, 0.9826], ["O", 0.7148, 0.5051, 0.548], ["O", 0.8508, 0.8963, 0.4245], ["O", 0.7673, 0.7314, 0.5845], ["Hf", 0.3446, 0.6804, 0.8349], ["Hf", 0.907, 0.4482, 0.0048], ["O", 0.045, 0.5692, 0.0383], ["O", 0.8071, 0.935, 0.1867], ["O", 0.7742, 0.3713, 0.1075], ["O", 0.4365, 0.1155, 0.8577], ["Hf", 0.4734, 0.9926, 0.4783], ["O", 0.8125, 0.6307, 0.3239], ["Be", 0.1972, 0.3954, 0.5225], ["O", 0.5884, 0.5381, 0.1515], ["O", 0.5532, 0.4182, 0.8922], ["Be", 0.3171, 0.3565, 0.3245], ["Hf", 0.4235, 0.3004, 0.9487], ["O", 0.0524, 0.8087, 0.7738], ["O", 0.4571, 0.6547, 0.9878], ["O", 0.1846, 0.9848, 0.646], ["O", 0.8191, 0.9242, 0.6783], ["O", 0.6568, 0.2072, 0.9305], ["O", 0.9689, 0.7672, 0.2171], ["Hf", 0.2897, 0.1286, 0.7308], ["Hf", 0.0312, 0.167, 0.8946], ["O", 0.2605, 0.7504, 0.6634], ["O", 0.1573, 0.4709, 0.6383], ["O", 0.1953, 0.8576, 0.2652], ["Be", 0.0307, 0.307, 0.6125], ["Be", 0.236, 0.7817, 0.3868], ["O", 0.0985, 0.3029, 0.483], ["Hf", 0.9897, 0.7303, 0.9408], ["O", 0.4268, 0.5901, 0.7026], ["O", 0.3099, 0.856, 0.9128], ["O", 0.7988, 0.1416, 0.5153], ["Hf", 0.7404, 0.0963, 0.6938], ["Be", 0.769, 0.3579, 0.2546], ["O", 0.198, 0.221, 0.9546], ["O", 0.2639, 0.6335, 0.1418], ["Be", 0.6665, 0.3345, 0.8291], ["Hf", 0.1834, 0.3992, 0.8247], ["Hf", 0.7718, 0.7513, 0.1661], ["Hf", 0.4067, 0.6915, 0.5461], ["O", 0.2919, 0.4266, 0.9898], ["Be", 0.5696, 0.0896, 0.9058], ["O", 0.1224, 0.7412, 0.4744], ["O", 0.6933, 0.6596, 0.7961], ["Hf", 0.0342, 0.9388, 0.1802], ["Hf", 0.6709, 0.6597, 0.4391], ["Be", 0.4264, 0.4712, 0.4142], ["O", 0.5146, 0.5672, 0.4504], ["Hf", 0.7881, 0.0271, 0.0051], ["O", 0.2152, 0.0175, 0.1059], ["O", 0.9027, 0.3673, 0.6215], ["O", 0.3326, 0.3102, 0.771], ["O", 0.6624, 0.9844, 0.8517], ["O", 0.9677, 0.069, 0.0493], ["O", 0.0872, 0.5157, 0.309], ["O", 0.9566, 0.6041, 0.8033], ["O", 0.7311, 0.1452, 0.1594], ["O", 0.6538, 0.3631, 0.3363], ["O", 0.9925, 0.0871, 0.2995], ["O", 0.1884, 0.5916, 0.8348], ["O", 0.8176, 0.6153, 0.0357], ["O", 0.3833, 0.831, 0.1453], ["O", 0.6146, 0.0583, 0.3634], ["O", 0.6393, 0.7671, 0.0309], ["Hf", 0.9937, 0.6508, 0.3726], ["O", 0.0173, 0.351, 0.1329], ["Hf", 0.0958, 0.6532, 0.6646], ["Hf", 0.8006, 0.0525, 0.343], ["Hf", 0.6377, 0.5721, 0.9623], ["O", 0.8725, 0.3213, 0.3479], ["O", 0.5654, 0.0138, 0.0517], ["O", 0.5528, 0.7954, 0.5357], ["Hf", 0.4463, 0.6498, 0.2047], ["O", 0.6777, 0.2773, 0.6846], ["O", 0.2156, 0.3104, 0.2471], ["O", 0.5548, 0.2988, 0.1254], ["O", 0.1398, 0.0162, 0.865], ["O", 0.3341, 0.6736, 0.3682], ["O", 0.6067, 0.7455, 0.2769], ["O", 0.33, 0.8701, 0.4809], ["Be", 0.239, 0.8757, 0.5876], ["Hf", 0.4874, 0.8603, 0.9786], ["O", 0.5992, 0.005, 0.6197], ["O", 0.493, 0.8139, 0.794], ["Hf", 0.8198, 0.551, 0.695], ["O", 0.4192, 0.4428, 0.2689], ["Be", 0.2314, 0.7724, 0.1386], ["O", 0.3215, 0.3951, 0.4635], ["Be", 0.8383, 0.8538, 0.5593], ["Be", 0.1134, 0.932, 0.7556], ["Hf", 0.6529, 0.832, 0.7102], ["Be", 0.2545, 0.1478, 0.0663], ["O", 0.1215, 0.8247, 0.0389], ["O", 0.7716, 0.4387, 0.8576], ["O", 0.3989, 0.0269, 0.2949], ["O", 0.8646, 0.1171, 0.8385], ["Be", 0.6855, 0.2648, 0.0722], ["O", 0.0115, 0.357, 0.882], ["O", 0.3812, 0.1819, 0.0968], ["Hf", 0.5307, 0.1202, 0.1958], ["Hf", 0.1719, 0.4771, 0.1399], ["O", 0.1136, 0.2302, 0.7177]]}, "run_times": ["r²SCAN and HSE06 on the channel's crystal in our DFT code (8 atoms): 8 s on 16 vCPUs (Intel Xeon).", "melt, quench and vibrations of the glass with PET-MAD, 6 runs (112 atoms): 1,056 to 1,323 s each on 4 vCPUs (Intel Xeon).", "r²SCAN relaxation of the glass in our DFT code, 6 runs (112 atoms): 329 to 565 s each on 16 vCPUs (Intel Xeon).", "levels of the glass in our DFT code, once with HSE06 and twice with dielectric-dependent PBE0, 6 runs (112 atoms): 555 to 1,049 s each on 16 vCPUs (Intel Xeon).", "melt and quench of the insulator on the channel with PET-MAD, 10 runs (284 atoms): 1,128 to 2,516 s each on 16 vCPUs (AMD EPYC).", "r²SCAN relaxation of the stack in our DFT code, 10 runs (380 atoms): 295 to 687 s each on 16 vCPUs (Intel Xeon)."]}